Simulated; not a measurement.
{"material": "amorphous Y₀.₉Si₀.₁O₁.₅₅ on 4H-SiC", "family": "amorphous insulators on GaN and silicon carbide", "design": {"channel": "4H-SiC", "host": "Y", "guest": "Si", "share": 0.1, "nitrogen": 0}, "what": "one periodic stack of amorphous Y₀.₉Si₀.₁O₁.₅₅ and 4H-SiC(0001), with two interfaces", "formula": "Y34C120H24O71Si124", "method": "Quenched from the melt with the learned potential PET-MAD, and partly relaxed in r²SCAN with the channel's inner planes held. The barriers use this stack's line-up, HSE06 edges for the channel, and dielectric-dependent PBE0 edges for the vibrating glass. The channel is two mirrored halves, whose backs are capped with hydrogen and face each other across a gap.", "check_against_measurements": {"summary": "Barriers for holes were compared with 18 photoemission values from three groups, mostly of simple oxides on GaN. A change of insulator within one group's values was 0.63 eV off, against 1.03 eV for predicting no change, but among the metal oxides alone it was hardly better than predicting no change. Barriers for electrons failed the same check (1.6 eV off, no better than no change), and oxynitrides, the interface's own dipole and the other properties are unchecked.", "properties": {"barrier for holes": {"bar": "missed, with an error in a change of 0.63 eV, where 0.5 was allowed and predicting no change gives 1.03", "least_change_taken_as_resolved": "0.65 eV"}}, "failed": {"barrier for electrons": "an error in a change of 1.63 eV, against a bar of 0.50 and 1.60 for predicting no change"}}, "known_limit": "Against 12 measured cases on GaN and SiC, ten of this method's conduction edges were within about 0.8 eV, as often high as low. MgO's was about 3 eV too low, and that of an oxide of Al and Ti 1.5 eV too high. So a change in the barrier for electrons between insulators was no better than predicting none.", "caveats": ["By our own rule, a cell is partly crystallised if its cations' strongest Bragg peak is over half a perfect crystal's. Glassy ones have 0.15 to 0.4 of it, and some lie between.", "The hybrid's gaps of these glasses can miss those of real films by about 2 eV either way. Silica's is 9.9 eV against a measured 8.9 (Afanas'ev and Stesmans, 2000), and MgO's barriers on GaN are 2.3 eV for holes and 0.1 for electrons, against a measured 1.2 and 2.8 (Supardan and colleagues, 2019)."], "quench_ps": 13.8, "partly_crystallised": false, "strongest_bragg_peak_of_the_cations": 0.354, "barriers_ev": {"electrons": 1.857, "holes": 1.024}, "r2scan_gap_at_one_k_point_ev": 1.48, "largest_force_left_ev_angstrom": 0.055, "structure_from_learned_potential": {"lattice_angstrom": [[9.228, 5.328, 0.0], [-9.228, 5.328, 0.0], [0.0, 0.0, 45.192]], "sites_fractional": [["Si", 0.0005, 0.5001, 0.6067], ["Si", 0.1714, 0.8344, 0.6074], ["Si", 0.0047, 0.003, 0.6086], ["Si", 0.169, 0.3355, 0.6067], ["Si", 0.3354, 0.6664, 0.6086], ["Si", 0.3375, 0.1687, 0.6071], ["Si", 0.5083, 0.5054, 0.6045], ["Si", 0.6711, 0.8292, 0.6081], ["Si", 0.5042, 0.0018, 0.6072], ["Si", 0.6684, 0.3339, 0.6053], ["Si", 0.8356, 0.665, 0.6045], ["Si", 0.8344, 0.1693, 0.6084], ["C", 0.1697, 0.6669, 0.5931], ["C", 0.3367, 0.0012, 0.5929], ["C", 0.1701, 0.1684, 0.5929], ["C", 0.3373, 0.5023, 0.5927], ["C", 0.5041, 0.8325, 0.5942], ["C", 0.5018, 0.3348, 0.5918], ["C", 0.6727, 0.6701, 0.5909], ["C", 0.8344, 0.0003, 0.5943], ["C", 0.6689, 0.1669, 0.5923], ["C", 0.8355, 0.5, 0.5914], ["C", 0.0035, 0.8343, 0.5932], ["C", 0.001, 0.3335, 0.5928], ["Si", 0.1675, 0.6667, 0.5513], ["Si", 0.3337, 0.0001, 0.5512], ["Si", 0.1671, 0.1668, 0.5512], ["Si", 0.3335, 0.5005, 0.551], ["Si", 0.5008, 0.833, 0.5516], ["Si", 0.5002, 0.3331, 0.5505], ["Si", 0.6678, 0.6679, 0.55], ["Si", 0.8332, 1.0, 0.5518], ["Si", 0.6671, 0.1669, 0.5509], ["Si", 0.8334, 0.4995, 0.5503], ["Si", 0.0009, 0.8339, 0.5512], ["Si", 0.9998, 0.333, 0.5511], ["C", 0.1667, 0.5, 0.5369], ["C", 0.3333, 0.8333, 0.5369], ["C", 0.1667, 1.0, 0.5369], ["C", 0.3333, 0.3333, 0.5369], ["C", 0.5, 0.6667, 0.5369], ["C", 0.5, 0.1667, 0.5369], ["C", 0.6667, 0.5, 0.5369], ["C", 0.8333, 0.8333, 0.5369], ["C", 0.6667, 1.0, 0.5369], ["C", 0.8333, 0.3333, 0.5369], ["C", 0.0, 0.6667, 0.5369], ["C", 0.0, 0.1667, 0.5369], ["Si", 0.1667, 0.5, 0.495], ["Si", 0.3333, 0.8333, 0.495], ["Si", 0.1667, 1.0, 0.495], ["Si", 0.3333, 0.3333, 0.495], ["Si", 0.5, 0.6667, 0.495], ["Si", 0.5, 0.1667, 0.495], ["Si", 0.6667, 0.5, 0.495], ["Si", 0.8333, 0.8333, 0.495], ["Si", 0.6667, 1.0, 0.495], ["Si", 0.8333, 0.3333, 0.495], ["Si", 0.0, 0.6667, 0.495], ["Si", 0.0, 0.1667, 0.495], ["C", 0.1667, 0.6667, 0.481], ["C", 0.3333, 0.0, 0.481], ["C", 0.1667, 0.1667, 0.481], ["C", 0.3333, 0.5, 0.481], ["C", 0.5, 0.8333, 0.481], ["C", 0.5, 0.3333, 0.481], ["C", 0.6667, 0.6667, 0.481], ["C", 0.8333, 0.0, 0.481], ["C", 0.6667, 0.1667, 0.481], ["C", 0.8333, 0.5, 0.481], ["C", 0.0, 0.8333, 0.481], ["C", 0.0, 0.3333, 0.481], ["Si", 0.1667, 0.6667, 0.4392], ["Si", 0.3333, 0.0, 0.4392], ["Si", 0.1667, 0.1667, 0.4392], ["Si", 0.3333, 0.5, 0.4392], ["Si", 0.5, 0.8333, 0.4392], ["Si", 0.5, 0.3333, 0.4392], ["Si", 0.6667, 0.6667, 0.4392], ["Si", 0.8333, 0.0, 0.4392], ["Si", 0.6667, 0.1667, 0.4392], ["Si", 0.8333, 0.5, 0.4392], ["Si", 0.0, 0.8333, 0.4392], ["Si", 0.0, 0.3333, 0.4392], ["C", 1.0, 0.5, 0.4254], ["C", 0.1667, 0.8333, 0.4254], ["C", 0.0, 0.0, 0.4254], ["C", 0.1667, 0.3333, 0.4254], ["C", 0.3333, 0.6667, 0.4254], ["C", 0.3333, 0.1667, 0.4254], ["C", 0.5, 0.5, 0.4254], ["C", 0.6667, 0.8333, 0.4254], ["C", 0.5, 1.0, 0.4254], ["C", 0.6667, 0.3333, 0.4254], ["C", 0.8333, 0.6667, 0.4254], ["C", 0.8333, 0.1667, 0.4254], ["Si", 1.0, 0.5, 0.3835], ["Si", 0.1667, 0.8333, 0.3835], ["Si", 0.0, 0.0, 0.3835], ["Si", 0.1667, 0.3333, 0.3835], ["Si", 0.3333, 0.6667, 0.3835], ["Si", 0.3333, 0.1667, 0.3835], ["Si", 0.5, 0.5, 0.3835], ["Si", 0.6667, 0.8333, 0.3835], ["Si", 0.5, 1.0, 0.3835], ["Si", 0.6667, 0.3333, 0.3835], ["Si", 0.8333, 0.6667, 0.3835], ["Si", 0.8333, 0.1667, 0.3835], ["C", 0.1667, 0.6667, 0.3696], ["C", 0.3333, 0.0, 0.3696], ["C", 0.1667, 0.1667, 0.3696], ["C", 0.3333, 0.5, 0.3696], ["C", 0.5, 0.8333, 0.3696], ["C", 0.5, 0.3333, 0.3696], ["C", 0.6667, 0.6667, 0.3696], ["C", 0.8333, 0.0, 0.3696], ["C", 0.6667, 0.1667, 0.3696], ["C", 0.8333, 0.5, 0.3696], ["C", 0.0, 0.8333, 0.3696], ["C", 0.0, 0.3333, 0.3696], ["H", 0.1667, 0.6667, 0.3459], ["H", 0.3333, 0.0, 0.3459], ["H", 0.1667, 0.1667, 0.3459], ["H", 0.3333, 0.5, 0.3459], ["H", 0.5, 0.8333, 0.3459], ["H", 0.5, 0.3333, 0.3459], ["H", 0.6667, 0.6667, 0.3459], ["H", 0.8333, 0.0, 0.3459], ["H", 0.6667, 0.1667, 0.3459], ["H", 0.8333, 0.5, 0.3459], ["H", 0.0, 0.8333, 0.3459], ["H", 0.0, 0.3333, 0.3459], ["Si", 0.9921, 0.4985, 0.9987], ["Si", 0.1682, 0.8393, 0.9987], ["Si", 0.9983, 0.0042, 0.9981], ["Si", 0.1648, 0.3383, 0.9987], ["Si", 0.3308, 0.672, 0.9988], ["Si", 0.33, 0.1707, 0.9991], ["Si", 0.4976, 0.5036, 0.9985], ["Si", 0.6645, 0.84, 0.9984], ["Si", 0.4986, 0.0062, 0.0009], ["Si", 0.6645, 0.3359, 0.0033], ["Si", 0.8329, 0.6676, 0.9991], ["Si", 0.8324, 0.1726, 0.9987], ["C", 0.1628, 0.6683, 0.0126], ["C", 0.3313, 0.0045, 0.0141], ["C", 0.1641, 0.1699, 0.0134], ["C", 0.3334, 0.5055, 0.0129], ["C", 0.4978, 0.8367, 0.0136], ["C", 0.4961, 0.3374, 0.0138], ["C", 0.6656, 0.6705, 0.0123], ["C", 0.8319, 0.0038, 0.0131], ["C", 0.6662, 0.1699, 0.015], ["C", 0.8314, 0.5036, 0.0149], ["C", 0.9991, 0.8362, 0.0127], ["C", 0.9983, 0.3368, 0.0136], ["Si", 0.1659, 0.6667, 0.0549], ["Si", 0.3325, 0.0006, 0.0556], ["Si", 0.1658, 0.1668, 0.0551], ["Si", 0.3335, 0.5011, 0.0551], ["Si", 0.4996, 0.8336, 0.0554], ["Si", 0.4994, 0.3341, 0.0557], ["Si", 0.6665, 0.6674, 0.0549], ["Si", 0.8334, 0.0008, 0.055], ["Si", 0.667, 0.1673, 0.0561], ["Si", 0.8332, 0.5005, 0.0561], ["Si", 0.0, 0.834, 0.0549], ["Si", 0.9997, 0.3338, 0.0552], ["C", 0.1667, 0.5, 0.0695], ["C", 0.3333, 0.8333, 0.0695], ["C", 0.1667, 1.0, 0.0695], ["C", 0.3333, 0.3333, 0.0695], ["C", 0.5, 0.6667, 0.0695], ["C", 0.5, 0.1667, 0.0695], ["C", 0.6667, 0.5, 0.0695], ["C", 0.8333, 0.8333, 0.0695], ["C", 0.6667, 1.0, 0.0695], ["C", 0.8333, 0.3333, 0.0695], ["C", 0.0, 0.6667, 0.0695], ["C", 0.0, 0.1667, 0.0695], ["Si", 0.1667, 0.5, 0.1114], ["Si", 0.3333, 0.8333, 0.1114], ["Si", 0.1667, 1.0, 0.1114], ["Si", 0.3333, 0.3333, 0.1114], ["Si", 0.5, 0.6667, 0.1114], ["Si", 0.5, 0.1667, 0.1114], ["Si", 0.6667, 0.5, 0.1114], ["Si", 0.8333, 0.8333, 0.1114], ["Si", 0.6667, 1.0, 0.1114], ["Si", 0.8333, 0.3333, 0.1114], ["Si", 0.0, 0.6667, 0.1114], ["Si", 0.0, 0.1667, 0.1114], ["C", 0.1667, 0.6667, 0.1254], ["C", 0.3333, 0.0, 0.1254], ["C", 0.1667, 0.1667, 0.1254], ["C", 0.3333, 0.5, 0.1254], ["C", 0.5, 0.8333, 0.1254], ["C", 0.5, 0.3333, 0.1254], ["C", 0.6667, 0.6667, 0.1254], ["C", 0.8333, 0.0, 0.1254], ["C", 0.6667, 0.1667, 0.1254], ["C", 0.8333, 0.5, 0.1254], ["C", 0.0, 0.8333, 0.1254], ["C", 0.0, 0.3333, 0.1254], ["Si", 0.1667, 0.6667, 0.1672], ["Si", 0.3333, 0.0, 0.1672], ["Si", 0.1667, 0.1667, 0.1672], ["Si", 0.3333, 0.5, 0.1672], ["Si", 0.5, 0.8333, 0.1672], ["Si", 0.5, 0.3333, 0.1672], ["Si", 0.6667, 0.6667, 0.1672], ["Si", 0.8333, 0.0, 0.1672], ["Si", 0.6667, 0.1667, 0.1672], ["Si", 0.8333, 0.5, 0.1672], ["Si", 0.0, 0.8333, 0.1672], ["Si", 0.0, 0.3333, 0.1672], ["C", 1.0, 0.5, 0.181], ["C", 0.1667, 0.8333, 0.181], ["C", 0.0, 0.0, 0.181], ["C", 0.1667, 0.3333, 0.181], ["C", 0.3333, 0.6667, 0.181], ["C", 0.3333, 0.1667, 0.181], ["C", 0.5, 0.5, 0.181], ["C", 0.6667, 0.8333, 0.181], ["C", 0.5, 1.0, 0.181], ["C", 0.6667, 0.3333, 0.181], ["C", 0.8333, 0.6667, 0.181], ["C", 0.8333, 0.1667, 0.181], ["Si", 1.0, 0.5, 0.2229], ["Si", 0.1667, 0.8333, 0.2229], ["Si", 0.0, 0.0, 0.2229], ["Si", 0.1667, 0.3333, 0.2229], ["Si", 0.3333, 0.6667, 0.2229], ["Si", 0.3333, 0.1667, 0.2229], ["Si", 0.5, 0.5, 0.2229], ["Si", 0.6667, 0.8333, 0.2229], ["Si", 0.5, 1.0, 0.2229], ["Si", 0.6667, 0.3333, 0.2229], ["Si", 0.8333, 0.6667, 0.2229], ["Si", 0.8333, 0.1667, 0.2229], ["C", 0.1667, 0.6667, 0.2368], ["C", 0.3333, 0.0, 0.2368], ["C", 0.1667, 0.1667, 0.2368], ["C", 0.3333, 0.5, 0.2368], ["C", 0.5, 0.8333, 0.2368], ["C", 0.5, 0.3333, 0.2368], ["C", 0.6667, 0.6667, 0.2368], ["C", 0.8333, 0.0, 0.2368], ["C", 0.6667, 0.1667, 0.2368], ["C", 0.8333, 0.5, 0.2368], ["C", 0.0, 0.8333, 0.2368], ["C", 0.0, 0.3333, 0.2368], ["H", 0.1667, 0.6667, 0.2605], ["H", 0.3333, 0.0, 0.2605], ["H", 0.1667, 0.1667, 0.2605], ["H", 0.3333, 0.5, 0.2605], ["H", 0.5, 0.8333, 0.2605], ["H", 0.5, 0.3333, 0.2605], ["H", 0.6667, 0.6667, 0.2605], ["H", 0.8333, 0.0, 0.2605], ["H", 0.6667, 0.1667, 0.2605], ["H", 0.8333, 0.5, 0.2605], ["H", 0.0, 0.8333, 0.2605], ["H", 0.0, 0.3333, 0.2605], ["O", 0.9534, 0.6941, 0.7535], ["O", 0.8289, 0.1757, 0.6442], ["Y", 0.838, 0.0733, 0.7486], ["Y", 0.4744, 0.7935, 0.7519], ["O", 0.7668, 0.6239, 0.817], ["Y", 0.6985, 0.8238, 0.815], ["O", 0.1677, 0.3457, 0.9636], ["Y", 0.985, 0.6815, 0.8066], ["O", 0.0087, 0.6657, 0.8535], ["O", 0.3494, 0.9904, 0.8552], ["O", 0.1466, 0.9081, 0.6997], ["Y", 0.2688, 0.3619, 0.7405], ["O", 0.3843, 0.5634, 0.6951], ["O", 0.9877, 0.5007, 0.6421], ["O", 0.3008, 0.5692, 0.7567], ["O", 0.5517, 0.3874, 0.8534], ["O", 0.6759, 0.8031, 0.6454], ["O", 0.6332, 0.5414, 0.6883], ["O", 0.319, 0.3747, 0.8085], ["Y", 0.9068, 0.0935, 0.8622], ["O", 0.2217, 0.5204, 0.8498], ["O", 0.605, 0.9819, 0.8416], ["O", 0.0728, 0.2862, 0.8887], ["O", 0.871, 0.866, 0.8525], ["O", 0.8205, 0.1771, 0.9633], ["Y", 0.0144, 0.6819, 0.6761], ["O", 0.4458, 0.6387, 0.9155], ["Y", 0.1473, 0.9208, 0.7489], ["Y", 0.1313, 0.1434, 0.799], ["Y", 0.7763, 0.6264, 0.8675], ["O", 0.8669, 0.4496, 0.6983], ["O", 0.3337, 0.1783, 0.9633], ["O", 0.153, 0.59, 0.6902], ["Y", 0.5708, 0.1916, 0.8617], ["O", 0.8348, 0.6588, 0.9628], ["O", 0.8968, 0.0776, 0.8099], ["O", 0.9483, 0.7775, 0.903], ["Y", 0.0079, 0.3418, 0.6761], ["Y", 0.6577, 0.3437, 0.6777], ["O", 0.5834, 0.1889, 0.9126], ["O", 0.6554, 0.4375, 0.7544], ["O", 0.1726, 0.3466, 0.6424], ["Y", 0.3779, 0.9709, 0.8063], ["O", 0.9787, 0.4802, 0.7931], ["Y", 0.3087, 0.3733, 0.8604], ["Si", 0.3451, 0.7039, 0.9271], ["O", 0.9581, 0.9552, 0.7416], ["O", 0.1906, 0.6295, 0.9096], ["Y", 0.2015, 0.5096, 0.7994], ["Y", 0.4099, 0.7658, 0.8567], ["Y", 0.8744, 0.4562, 0.7486], ["Y", 0.1329, 0.2002, 0.9283], ["Y", 0.3576, 0.013, 0.6765], ["O", 0.0104, 0.0082, 0.6437], ["Y", 0.1117, 0.9281, 0.8658], ["Y", 0.3627, 0.3718, 0.672], ["Y", 0.7529, 0.1762, 0.806], ["O", 0.1775, 0.835, 0.6433], ["Y", 0.7023, 0.4014, 0.9361], ["O", 0.3292, 0.6812, 0.9625], ["Y", 0.6649, 0.033, 0.9322], ["O", 0.9942, 0.0025, 0.9619], ["O", 0.1937, 0.0502, 0.9063], ["O", 0.5374, 0.669, 0.8459], ["O", 0.1431, 0.9235, 0.8008], ["O", 0.8209, 0.6486, 0.6411], ["O", 0.5115, 0.0064, 0.6428], ["O", 0.639, 0.9581, 0.7815], ["O", 0.8391, 0.7834, 0.6867], ["O", 0.4342, 0.2494, 0.7005], ["O", 0.3745, 0.9529, 0.7552], ["Si", 0.481, 0.5132, 0.926], ["O", 0.6098, 0.6808, 0.7739], ["O", 0.4101, 0.8295, 0.693], ["O", 0.8218, 0.0028, 0.9071], ["O", 0.8734, 0.1279, 0.7003], ["O", 0.6621, 0.8477, 0.9623], ["O", 0.1603, 0.2662, 0.6987], ["O", 0.8234, 0.2673, 0.8526], ["O", 0.6453, 0.5673, 0.914], ["O", 0.7504, 0.2266, 0.7567], ["O", 0.2941, 0.1741, 0.7595], ["Y", 0.7463, 0.7022, 0.7362], ["O", 0.1429, 0.1426, 0.8478], ["Y", 0.0286, 0.6701, 0.9324], ["Y", 0.5609, 0.443, 0.8032], ["O", 0.5023, 0.0176, 0.9655], ["O", 0.5367, 0.5249, 0.6399], ["O", 0.5555, 0.2075, 0.8064], ["O", 0.5884, 0.1323, 0.6983], ["Y", 0.6578, 0.9842, 0.6807], ["Si", 0.3233, 0.6625, 0.6815], ["Si", 0.7061, 0.6733, 0.6633], ["O", 0.6645, 0.867, 0.7227], ["O", 0.4991, 0.4982, 0.9618], ["O", 0.0742, 0.2698, 0.7659], ["O", 0.1793, 0.8477, 0.9624], ["O", 0.9624, 0.4924, 0.9635], ["Y", 0.0116, 0.0212, 0.6915], ["O", 0.4302, 0.8683, 0.9138], ["Y", 0.0176, 0.4578, 0.8743], ["O", 0.8602, 0.4842, 0.9038], ["Y", 0.5181, 0.1937, 0.7445], ["Y", 0.8232, 0.8288, 0.9325], ["Y", 0.3522, 0.0346, 0.9322], ["O", 0.3208, 0.748, 0.8099], ["O", 0.3534, 0.1796, 0.6431], ["O", 0.3389, 0.6654, 0.6445], ["O", 0.3633, 0.3659, 0.9104]]}, "structure_after_r2scan": {"lattice_angstrom": [[9.228, 5.328, 0.0], [-9.228, 5.328, 0.0], [0.0, 0.0, 45.192]], "sites_fractional": [["Si", 0.0011, 0.497, 0.607], ["Si", 0.1698, 0.8314, 0.6077], ["Si", 0.0045, 0.0012, 0.609], ["Si", 0.1699, 0.3339, 0.6071], ["Si", 0.3347, 0.6648, 0.6081], ["Si", 0.337, 0.1651, 0.6074], ["Si", 0.5081, 0.5062, 0.6047], ["Si", 0.6704, 0.8274, 0.6082], ["Si", 0.5019, 0.9982, 0.6076], ["Si", 0.6688, 0.3325, 0.5972], ["Si", 0.8347, 0.6645, 0.6046], ["Si", 0.8362, 0.1677, 0.6087], ["C", 0.1684, 0.6645, 0.5932], ["C", 0.3359, 0.9988, 0.5931], ["C", 0.1706, 0.1667, 0.5934], ["C", 0.3372, 0.5006, 0.5928], ["C", 0.5038, 0.8315, 0.5942], ["C", 0.5015, 0.3339, 0.592], ["C", 0.6722, 0.6686, 0.591], ["C", 0.8343, 0.9989, 0.5947], ["C", 0.6687, 0.1649, 0.5926], ["C", 0.8365, 0.4995, 0.5912], ["C", 0.0026, 0.8326, 0.5934], ["C", 0.0015, 0.3316, 0.593], ["Si", 0.1674, 0.6661, 0.5514], ["Si", 0.3329, 0.999, 0.5513], ["Si", 0.1669, 0.166, 0.5515], ["Si", 0.3336, 0.5005, 0.5511], ["Si", 0.5004, 0.8326, 0.5517], ["Si", 0.4991, 0.3331, 0.5496], ["Si", 0.6677, 0.6683, 0.5501], ["Si", 0.8337, 0.9998, 0.552], ["Si", 0.667, 0.1655, 0.55], ["Si", 0.8346, 0.5006, 0.5493], ["Si", 0.0007, 0.8339, 0.5514], ["Si", 0.0007, 0.3327, 0.5513], ["C", 0.1667, 0.5, 0.5369], ["C", 0.3333, 0.8333, 0.5369], ["C", 0.1667, 1.0, 0.5369], ["C", 0.3333, 0.3333, 0.5369], ["C", 0.5, 0.6667, 0.5369], ["C", 0.5, 0.1667, 0.5369], ["C", 0.6667, 0.5, 0.5369], ["C", 0.8333, 0.8333, 0.5369], ["C", 0.6667, 1.0, 0.5369], ["C", 0.8333, 0.3333, 0.5369], ["C", 0.0, 0.6667, 0.5369], ["C", 0.0, 0.1667, 0.5369], ["Si", 0.1667, 0.5, 0.495], ["Si", 0.3333, 0.8333, 0.495], ["Si", 0.1667, 1.0, 0.495], ["Si", 0.3333, 0.3333, 0.495], ["Si", 0.5, 0.6667, 0.495], ["Si", 0.5, 0.1667, 0.495], ["Si", 0.6667, 0.5, 0.495], ["Si", 0.8333, 0.8333, 0.495], ["Si", 0.6667, 1.0, 0.495], ["Si", 0.8333, 0.3333, 0.495], ["Si", 0.0, 0.6667, 0.495], ["Si", 0.0, 0.1667, 0.495], ["C", 0.1667, 0.6667, 0.481], ["C", 0.3333, 0.0, 0.481], ["C", 0.1667, 0.1667, 0.481], ["C", 0.3333, 0.5, 0.481], ["C", 0.5, 0.8333, 0.481], ["C", 0.5, 0.3333, 0.481], ["C", 0.6667, 0.6667, 0.481], ["C", 0.8333, 0.0, 0.481], ["C", 0.6667, 0.1667, 0.481], ["C", 0.8333, 0.5, 0.481], ["C", 0.0, 0.8333, 0.481], ["C", 0.0, 0.3333, 0.481], ["Si", 0.1667, 0.6667, 0.4392], ["Si", 0.3333, 0.0, 0.4392], ["Si", 0.1667, 0.1667, 0.4392], ["Si", 0.3333, 0.5, 0.4392], ["Si", 0.5, 0.8333, 0.4392], ["Si", 0.5, 0.3333, 0.4392], ["Si", 0.6667, 0.6667, 0.4392], ["Si", 0.8333, 0.0, 0.4392], ["Si", 0.6667, 0.1667, 0.4392], ["Si", 0.8333, 0.5, 0.4392], ["Si", 0.0, 0.8333, 0.4392], ["Si", 0.0, 0.3333, 0.4392], ["C", 1.0, 0.5, 0.4254], ["C", 0.1667, 0.8333, 0.4254], ["C", 0.0, 0.0, 0.4254], ["C", 0.1667, 0.3333, 0.4254], ["C", 0.3333, 0.6667, 0.4254], ["C", 0.3333, 0.1667, 0.4254], ["C", 0.5, 0.5, 0.4254], ["C", 0.6667, 0.8333, 0.4254], ["C", 0.5, 1.0, 0.4254], ["C", 0.6667, 0.3333, 0.4254], ["C", 0.8333, 0.6667, 0.4254], ["C", 0.8333, 0.1667, 0.4254], ["Si", 1.0, 0.5, 0.3835], ["Si", 0.1667, 0.8333, 0.3835], ["Si", 0.0, 0.0, 0.3835], ["Si", 0.1667, 0.3333, 0.3835], ["Si", 0.3333, 0.6667, 0.3835], ["Si", 0.3333, 0.1667, 0.3835], ["Si", 0.5, 0.5, 0.3835], ["Si", 0.6667, 0.8333, 0.3835], ["Si", 0.5, 1.0, 0.3835], ["Si", 0.6667, 0.3333, 0.3835], ["Si", 0.8333, 0.6667, 0.3835], ["Si", 0.8333, 0.1667, 0.3835], ["C", 0.1667, 0.6667, 0.3696], ["C", 0.3333, 0.0, 0.3696], ["C", 0.1667, 0.1667, 0.3696], ["C", 0.3333, 0.5, 0.3696], ["C", 0.5, 0.8333, 0.3696], ["C", 0.5, 0.3333, 0.3696], ["C", 0.6667, 0.6667, 0.3696], ["C", 0.8333, 0.0, 0.3696], ["C", 0.6667, 0.1667, 0.3696], ["C", 0.8333, 0.5, 0.3696], ["C", 0.0, 0.8333, 0.3696], ["C", 0.0, 0.3333, 0.3696], ["H", 0.1667, 0.6667, 0.3459], ["H", 0.3333, 0.0, 0.3459], ["H", 0.1667, 0.1667, 0.3459], ["H", 0.3333, 0.5, 0.3459], ["H", 0.5, 0.8333, 0.3459], ["H", 0.5, 0.3333, 0.3459], ["H", 0.6667, 0.6667, 0.3459], ["H", 0.8333, 0.0, 0.3459], ["H", 0.6667, 0.1667, 0.3459], ["H", 0.8333, 0.5, 0.3459], ["H", 0.0, 0.8333, 0.3459], ["H", 0.0, 0.3333, 0.3459], ["Si", 0.9941, 0.4964, 0.9987], ["Si", 0.1665, 0.8345, 0.9986], ["Si", 0.9962, 0.9998, 0.9983], ["Si", 0.1633, 0.3332, 0.9985], ["Si", 0.3301, 0.6671, 0.9994], ["Si", 0.3268, 0.1637, 0.999], ["Si", 0.4965, 0.5014, 0.9991], ["Si", 0.6633, 0.8362, 0.9988], ["Si", 0.4953, 0.0003, 0.0012], ["Si", 0.6625, 0.3319, 0.0101], ["Si", 0.832, 0.666, 0.9993], ["Si", 0.8311, 0.1716, 0.9986], ["C", 0.1622, 0.6651, 0.0128], ["C", 0.3296, 0.0002, 0.0142], ["C", 0.163, 0.166, 0.0133], ["C", 0.3315, 0.5009, 0.0131], ["C", 0.4967, 0.8331, 0.0138], ["C", 0.4949, 0.3333, 0.0135], ["C", 0.6648, 0.6676, 0.0125], ["C", 0.8307, 0.0027, 0.0128], ["C", 0.664, 0.1658, 0.0153], ["C", 0.8304, 0.5001, 0.0147], ["C", 0.9983, 0.8332, 0.0129], ["C", 0.9976, 0.3341, 0.0134], ["Si", 0.166, 0.6661, 0.0549], ["Si", 0.3314, 0.9991, 0.0555], ["Si", 0.1652, 0.1656, 0.0549], ["Si", 0.333, 0.5006, 0.055], ["Si", 0.4991, 0.8327, 0.0554], ["Si", 0.4981, 0.3331, 0.0565], ["Si", 0.6664, 0.6676, 0.0549], ["Si", 0.8335, 0.0009, 0.0548], ["Si", 0.6667, 0.1657, 0.057], ["Si", 0.8339, 0.5008, 0.0568], ["Si", 0.9999, 0.8339, 0.0549], ["Si", 0.0001, 0.3332, 0.055], ["C", 0.1667, 0.5, 0.0695], ["C", 0.3333, 0.8333, 0.0695], ["C", 0.1667, 1.0, 0.0695], ["C", 0.3333, 0.3333, 0.0695], ["C", 0.5, 0.6667, 0.0695], ["C", 0.5, 0.1667, 0.0695], ["C", 0.6667, 0.5, 0.0695], ["C", 0.8333, 0.8333, 0.0695], ["C", 0.6667, 1.0, 0.0695], ["C", 0.8333, 0.3333, 0.0695], ["C", 0.0, 0.6667, 0.0695], ["C", 0.0, 0.1667, 0.0695], ["Si", 0.1667, 0.5, 0.1114], ["Si", 0.3333, 0.8333, 0.1114], ["Si", 0.1667, 1.0, 0.1114], ["Si", 0.3333, 0.3333, 0.1114], ["Si", 0.5, 0.6667, 0.1114], ["Si", 0.5, 0.1667, 0.1114], ["Si", 0.6667, 0.5, 0.1114], ["Si", 0.8333, 0.8333, 0.1114], ["Si", 0.6667, 1.0, 0.1114], ["Si", 0.8333, 0.3333, 0.1114], ["Si", 0.0, 0.6667, 0.1114], ["Si", 0.0, 0.1667, 0.1114], ["C", 0.1667, 0.6667, 0.1254], ["C", 0.3333, 0.0, 0.1254], ["C", 0.1667, 0.1667, 0.1254], ["C", 0.3333, 0.5, 0.1254], ["C", 0.5, 0.8333, 0.1254], ["C", 0.5, 0.3333, 0.1254], ["C", 0.6667, 0.6667, 0.1254], ["C", 0.8333, 0.0, 0.1254], ["C", 0.6667, 0.1667, 0.1254], ["C", 0.8333, 0.5, 0.1254], ["C", 0.0, 0.8333, 0.1254], ["C", 0.0, 0.3333, 0.1254], ["Si", 0.1667, 0.6667, 0.1672], ["Si", 0.3333, 0.0, 0.1672], ["Si", 0.1667, 0.1667, 0.1672], ["Si", 0.3333, 0.5, 0.1672], ["Si", 0.5, 0.8333, 0.1672], ["Si", 0.5, 0.3333, 0.1672], ["Si", 0.6667, 0.6667, 0.1672], ["Si", 0.8333, 0.0, 0.1672], ["Si", 0.6667, 0.1667, 0.1672], ["Si", 0.8333, 0.5, 0.1672], ["Si", 0.0, 0.8333, 0.1672], ["Si", 0.0, 0.3333, 0.1672], ["C", 1.0, 0.5, 0.181], ["C", 0.1667, 0.8333, 0.181], ["C", 0.0, 0.0, 0.181], ["C", 0.1667, 0.3333, 0.181], ["C", 0.3333, 0.6667, 0.181], ["C", 0.3333, 0.1667, 0.181], ["C", 0.5, 0.5, 0.181], ["C", 0.6667, 0.8333, 0.181], ["C", 0.5, 1.0, 0.181], ["C", 0.6667, 0.3333, 0.181], ["C", 0.8333, 0.6667, 0.181], ["C", 0.8333, 0.1667, 0.181], ["Si", 1.0, 0.5, 0.2229], ["Si", 0.1667, 0.8333, 0.2229], ["Si", 0.0, 0.0, 0.2229], ["Si", 0.1667, 0.3333, 0.2229], ["Si", 0.3333, 0.6667, 0.2229], ["Si", 0.3333, 0.1667, 0.2229], ["Si", 0.5, 0.5, 0.2229], ["Si", 0.6667, 0.8333, 0.2229], ["Si", 0.5, 1.0, 0.2229], ["Si", 0.6667, 0.3333, 0.2229], ["Si", 0.8333, 0.6667, 0.2229], ["Si", 0.8333, 0.1667, 0.2229], ["C", 0.1667, 0.6667, 0.2368], ["C", 0.3333, 0.0, 0.2368], ["C", 0.1667, 0.1667, 0.2368], ["C", 0.3333, 0.5, 0.2368], ["C", 0.5, 0.8333, 0.2368], ["C", 0.5, 0.3333, 0.2368], ["C", 0.6667, 0.6667, 0.2368], ["C", 0.8333, 0.0, 0.2368], ["C", 0.6667, 0.1667, 0.2368], ["C", 0.8333, 0.5, 0.2368], ["C", 0.0, 0.8333, 0.2368], ["C", 0.0, 0.3333, 0.2368], ["H", 0.1667, 0.6667, 0.2605], ["H", 0.3333, 0.0, 0.2605], ["H", 0.1667, 0.1667, 0.2605], ["H", 0.3333, 0.5, 0.2605], ["H", 0.5, 0.8333, 0.2605], ["H", 0.5, 0.3333, 0.2605], ["H", 0.6667, 0.6667, 0.2605], ["H", 0.8333, 0.0, 0.2605], ["H", 0.6667, 0.1667, 0.2605], ["H", 0.8333, 0.5, 0.2605], ["H", 0.0, 0.8333, 0.2605], ["H", 0.0, 0.3333, 0.2605], ["O", 0.948, 0.6792, 0.7555], ["O", 0.8259, 0.1743, 0.6445], ["Y", 0.8362, 0.0603, 0.7493], ["Y", 0.4756, 0.7756, 0.7538], ["O", 0.7549, 0.5617, 0.8206], ["Y", 0.6908, 0.8266, 0.8157], ["O", 0.1614, 0.3324, 0.9633], ["Y", 0.9762, 0.6595, 0.8092], ["O", 0.0503, 0.663, 0.8535], ["O", 0.3547, 0.9648, 0.8561], ["O", 0.1435, 0.8939, 0.7004], ["Y", 0.267, 0.334, 0.742], ["O", 0.389, 0.5618, 0.6934], ["O", 0.9783, 0.4917, 0.6423], ["O", 0.3124, 0.5455, 0.7576], ["O", 0.5244, 0.35, 0.8546], ["O", 0.6739, 0.7974, 0.6455], ["O", 0.6314, 0.5277, 0.688], ["O", 0.314, 0.3502, 0.8094], ["Y", 0.9053, 0.077, 0.8625], ["O", 0.2345, 0.5064, 0.8506], ["O", 0.6139, 0.9661, 0.8436], ["O", 0.0734, 0.2669, 0.8887], ["O", 0.8735, 0.8436, 0.8475], ["O", 0.8088, 0.1829, 0.9633], ["Y", 0.0114, 0.6714, 0.6761], ["O", 0.4475, 0.6199, 0.917], ["Y", 0.1457, 0.8998, 0.7502], ["Y", 0.1254, 0.1173, 0.7998], ["Y", 0.7347, 0.6156, 0.8666], ["O", 0.8659, 0.44, 0.6996], ["O", 0.3302, 0.1668, 0.9633], ["O", 0.1525, 0.5814, 0.6896], ["Y", 0.5704, 0.1685, 0.8622], ["O", 0.8364, 0.6526, 0.9633], ["O", 0.8936, 0.0646, 0.8101], ["O", 0.9304, 0.7541, 0.9011], ["Y", 0.0077, 0.3318, 0.6765], ["Y", 0.6543, 0.3318, 0.6812], ["O", 0.589, 0.1746, 0.9129], ["O", 0.6486, 0.4129, 0.7554], ["O", 0.1741, 0.3436, 0.6428], ["Y", 0.3842, 0.9464, 0.8069], ["O", 0.9847, 0.466, 0.7938], ["Y", 0.3014, 0.3417, 0.8614], ["Si", 0.3478, 0.6879, 0.9279], ["O", 0.9571, 0.94, 0.742], ["O", 0.1944, 0.6159, 0.9105], ["Y", 0.2095, 0.4929, 0.8002], ["Y", 0.4107, 0.7466, 0.8588], ["Y", 0.8722, 0.445, 0.7498], ["Y", 0.1326, 0.1829, 0.9289], ["Y", 0.3543, 0.0032, 0.6769], ["O", 0.0108, 0.0057, 0.6442], ["Y", 0.1081, 0.9011, 0.8649], ["Y", 0.3628, 0.3645, 0.6729], ["Y", 0.7649, 0.1772, 0.8063], ["O", 0.1745, 0.8303, 0.6436], ["Y", 0.7279, 0.3818, 0.9369], ["O", 0.3293, 0.6718, 0.9633], ["Y", 0.6637, 0.0179, 0.9324], ["O", 0.989, 0.9931, 0.9621], ["O", 0.1836, 0.0202, 0.907], ["O", 0.5616, 0.6651, 0.8522], ["O", 0.1458, 0.9013, 0.8018], ["O", 0.8172, 0.6397, 0.641], ["O", 0.5146, 0.0092, 0.6431], ["O", 0.6349, 0.9565, 0.7822], ["O", 0.832, 0.773, 0.6867], ["O", 0.4312, 0.2374, 0.7021], ["O", 0.3701, 0.9284, 0.7561], ["Si", 0.4799, 0.4906, 0.9271], ["O", 0.6286, 0.6899, 0.7751], ["O", 0.408, 0.8237, 0.6922], ["O", 0.8169, 0.9834, 0.9068], ["O", 0.8735, 0.1167, 0.7006], ["O", 0.6628, 0.8419, 0.9627], ["O", 0.1605, 0.2554, 0.6991], ["O", 0.8287, 0.2536, 0.8532], ["O", 0.642, 0.5371, 0.9155], ["O", 0.7546, 0.2168, 0.7571], ["O", 0.2939, 0.1512, 0.7614], ["Y", 0.7524, 0.6996, 0.7371], ["O", 0.1365, 0.1173, 0.8482], ["Y", 0.0329, 0.6671, 0.9304], ["Y", 0.5495, 0.4, 0.8043], ["O", 0.5037, 0.0145, 0.9659], ["O", 0.5368, 0.5217, 0.6403], ["O", 0.5549, 0.1853, 0.8074], ["O", 0.5868, 0.1208, 0.7], ["Y", 0.6564, 0.9734, 0.6814], ["Si", 0.3229, 0.6569, 0.6806], ["Si", 0.6996, 0.6616, 0.663], ["O", 0.6632, 0.8583, 0.7234], ["O", 0.4951, 0.4885, 0.9631], ["O", 0.0731, 0.2479, 0.7666], ["O", 0.1782, 0.8393, 0.9624], ["O", 0.9618, 0.4908, 0.9636], ["Y", 0.0102, 0.0092, 0.6922], ["O", 0.4341, 0.853, 0.9149], ["Y", 0.0256, 0.4476, 0.8736], ["O", 0.8732, 0.4671, 0.9047], ["Y", 0.5167, 0.17, 0.7459], ["Y", 0.8202, 0.8136, 0.9329], ["Y", 0.3549, 0.0256, 0.9319], ["O", 0.3588, 0.7321, 0.8095], ["O", 0.3629, 0.181, 0.6432], ["O", 0.3365, 0.6631, 0.6438], ["O", 0.3587, 0.3443, 0.9119]]}, "definitions": "The barrier for holes is the channel's valence edge less the insulator's, and that for electrons is the insulator's conduction edge less the channel's. By our own rule, the glass's valence edge passes over one filled level for every 20 anions, which in oxides usually puts it 0.2 to 0.7 eV under the highest, and with nitrogen can put it further. Its conduction edge passes over up to as many empty levels that are spread over fewer than ten atoms.", "run_times": ["r²SCAN and HSE06 on the channel's crystal (8 atoms): 8 s on 16 vCPUs (Intel Xeon).", "melt, quench and vibrations of the glass with PET-MAD, 6 runs (102 atoms): 940 to 2,115 s each on 4 vCPUs (AMD EPYC, Intel Xeon).", "r²SCAN relaxation of the glass in the DFT code, 6 runs (102 atoms): 167 to 469 s each on 16 vCPUs (AMD EPYC, Intel Xeon).", "levels of the glass in the DFT code, once with HSE06 and twice with dielectric-dependent PBE0, 6 runs (102 atoms): 212 to 444 s each on 16 vCPUs (AMD EPYC, Intel Xeon).", "melt and quench of the insulator on the channel with PET-MAD, 10 runs (277 atoms): 770 to 5,447 s each on 16 vCPUs (AMD EPYC, Intel Xeon).", "r²SCAN relaxation of the stack in the DFT code, 10 runs (373 atoms): 178 to 652 s each on 16 vCPUs (AMD EPYC, Intel Xeon)."]}